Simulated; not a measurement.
{"formula": "Ag2TeS3", "space_group": "Cc", "property": "point defect", "of": {"defect": "Sr on Ag's site", "site": ["Ag", "4a", 0.004, 0.2808, 0.455]}, "method": {"name": "HSE06 supercell at one k-point, with the atoms held where r²SCAN left them after a search in PBEsol, and corrected for its size", "program": "VASP 6.6.1, with our DFT code for the band gap and the permittivities, and pydefect 0.10.1 for the correction"}, "notes": ["Charges from +1 to −1 were calculated, in a supercell of 48 atoms whose images lie 11.4 Å apart. There, at one mean-value k-point, away from Γ, VASP relaxed twelve defect structures with PBEsol, and then, with r²SCAN, the best at each charge that the defect held. A relaxation stops, often at its first step in the second functional, once it is predicted to gain under 4 meV more in the first or 8 meV in the second, and that gain is counted. One that runs out of steps may have up to 50 meV left. The size correction (after Kumagai and Oba) uses a static permittivity of 10.0 to 14.6 by axis. Of two sites it is on the one that is lowest at a charge of +1, by 0.25 eV in PBEsol. Its other charges were started only there, and on another site its levels may differ.", "This Sr has its usual valence at a charge of +1, so at −1 the last electrons may be trapped on the host's atoms beside it. Only the nearest neighbours are listed, so longer bonds may be left out.", "The remaining notes are on the crystal's structure and ground state.", "r²SCAN puts Cu's and Ag's filled d levels too high, so such a compound's gap is typically 0.6 to 1.1 eV too narrow, and can close."], "values": {"host_band_gap_eV": 2.27, "stable_charges": [1, -1], "transition_levels": [{"charges": "+1/-1", "above_valence_band_eV": 1.56, "below_conduction_band_eV": 0.71}]}, "structure": {"cell": {"a": 6.832, "b": 11.562, "c": 7.987, "beta": 115.79}, "sites": [["Ag", "4a", 0, 0.0499, 0], ["Ag", "4a", 0.004, 0.2808, 0.455], ["Te", "4a", 0.0149, 0.3954, 0.9857], ["S", "4a", 0.2308, 0.2287, 0.1007], ["S", "4a", 0.2598, 0.4601, 0.6801], ["S", "4a", 0.281, 0.128, 0.6375]], "relaxed_in": "r²SCAN", "starting_structure": "a measured one from the Crystallography Open Database"}, "ground_state": {"method": "r²SCAN", "program": "our DFT code", "energy_above_hull_meV_per_atom": 0, "magnetic_order": "none"}, "notes_on_the_results": {"notes": ["VASP then ran HSE06 on three of the defect's structures and on the perfect cell, with the atoms held. Those are the states that were stable in r²SCAN or might become so, and the hybrid hasn't tested any other charge. The valence-band top is the perfect cell's highest level, moved by r²SCAN's step from its k-point to the true top, and the gap of 2.3 eV is HSE06's by our DFT code. These values leave out spin–orbit coupling, which narrows the ground state's gap by 0.04 eV.", "As the Fermi level rises through the gap, the defect's charge goes from +1 to −1. (+1/−1) lies 1.56 eV above the valence-band top and 0.71 eV below the conduction-band bottom. It takes more than one electron at once (negative U), and there the charge 0 lies 0.19 eV higher.", "Counting from the valence-band top, the study from r²SCAN's energies, in the same gap, has (+1/−1) at 1.50 eV.", "At a charge of +1, it has 6 S at 2.89 to 3.19 Å, where Ag had 4 S at 2.54 to 2.80 Å, and lies 0.4 Å off the site. At a charge of −1, it has 6 S at 2.86 to 3.15 Å, where Ag had 4 S at 2.54 to 2.80 Å, and lies 0.5 Å off the site."], "on_the_method": {"known_error": "Twenty donors' levels were 0.13 eV from measured ones on average, but the eight deeper than 0.1 eV were 0.3 off and the worst 1.2."}}, "run_times": {"this_property": ["Our DFT code, r²SCAN single point (12 atoms, 36 k-points): 12 s on 4 vCPUs (Intel Xeon).", "Our DFT code, HSE06 single point with band energies (12 atoms, 36 k-points, bands at 3 k-points): 1.9 min on 16 vCPUs (Intel Xeon).", "Our DFT code, r²SCAN single point with band energies (12 atoms, 84 k-points, bands at 4 k-points): 25 s on 4 vCPUs (Intel Xeon).", "Our DFT code, r²SCAN DFPT Γ-point phonons, permittivity and Born charges with their ground state (12 atoms, 63 k-points, further k-points of its own for the field's response): 84 s on 16 vCPUs (AMD EPYC).", "pydefect, finite-size charge corrections, 13 runs: 2 to 3 s each on 4 vCPUs, summing to 36 s.", "Its runs, timed or not, include those on the perfect crystal, and the semilocal search for the defect's structures."]}}